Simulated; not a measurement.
{"formula": "CrO2", "space_group": "P4_2/mnm", "property": "magnetic moments under pressure", "method": {"name": "r²SCAN+U (U = 1 eV on Cr), from cells of slightly less and more volume with the shape and atoms relaxed, at 0 K", "program": "dft", "known_error": "In our tests of r²SCAN on three strongly magnetic metals, the net moment's fall with pressure was within 12% of the measured one in two of them, but three times too small in YFe₂, and in 29 crystals whose d ln m/d ln V was 1 or more, another meta-GGA found no magnetic order in half, and typically differed by a factor of two in the rest."}, "notes": ["The remaining notes are on the crystal's structure and ground state.", "r²SCAN+U can choose the wrong magnetic order, or give one to a crystal that really has none."], "caution": "The crystal's structure or ground state is in some doubt; see the notes after the results.", "values": {"log_moment_slope_with_log_volume": 0.99, "hydrostatic_bulk_modulus_GPa": 243}, "measured": ["The measured bulk modulus is 235 GPa, by high-pressure x-ray diffraction (quoted by Huang et al., RSC Advances, 2018).", "Crystals usually soften as they warm, so a modulus that is measured at room temperature tends to lie below the true one at 0 K.", "Measured: bulk modulus 235 GPa (powder, high-pressure X-ray diffraction)."], "structure": {"cell": {"a": 4.41, "c": 2.925}, "sites": [["Cr", "2a", 0, 0, 0], ["O", "4f", 0.3025, 0.3025, 0]], "relaxed_in": "r²SCAN+U (U = 1 eV on Cr)", "starting_structure": "a measured one from the Crystallography Open Database"}, "ground_state": {"method": "r²SCAN+U", "program": "dft", "energy_above_hull_meV_per_atom": 0, "magnetic_order": "ferromagnetic"}, "notes_on_the_results": {"notes": ["With 2% less and more volume (steps of 0.02 in ln V), and the shape and atoms relaxed, in the same magnetic order, the pressure changes by +5.12 and −4.61 GPa, which is a bulk modulus of 243 GPa. Each 1% of volume changes a by 0.38% and c by 0.24%.", "The integral of the spin density's size, which is 0.91 μB per atom, changes by −1.92% when squeezed and by +2.03% when stretched, so d ln m/d ln V is 0.99. The net moment doesn't change.", "The remaining notes are on the crystal's structure and ground state.", "The crystal comes out as a metal with its U, which suits insulators: a U favours moments, and an order of charges or orbitals that would open a gap can be missed."]}, "run_times": {"this_property": ["r²SCAN+U relaxation in a fixed cell, 5 runs (6 atoms, 1,536 k-points, spin-polarised): from 12 s (2 steps) to 45 s (3 steps) on 16 vCPUs, summing to 2.0 min."]}}